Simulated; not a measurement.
{"formula": "Ti7In5", "space_group": "C2/m", "property": "relaxed structure and formation energy", "method": {"name": "r²SCAN", "program": "dft", "known_error": "On alloys and other crystals with few anions or none in our tests, it missed measured formation enthalpies by 0.05 eV per atom and volumes by 1.5% on average. Its competing phases and elements may have used any of our builds. Put on one zero, their energies agreed within 0.13 meV per atom in nine of ten, but about one magnetic run in fifty ended in another state."}, "notes": ["A learned potential took the relaxation's first steps, and DFT finished it. No distortion of lower symmetry was looked for, except any that an order of spins or orbitals brings, so the crystal may be unstable against one.", "The hull is built from a list of measured and predicted phases of these elements, in the same method. Most of those were relaxed by a learned potential and then loosely by DFT, which in a few left the potential's cell as it was.", "In our tests the cohesive energies of 22 transition metals missed by 0.4 eV per atom on average, and a compound carries its elements' errors in proportion.", "The states at the Fermi level are averaged over about 0.1 eV.", "A label such as Ti1 counts that element's sites, in the structure's order.", "The formation energy is relative to ω-Ti (lower in r²SCAN than its usual form) and tetragonal In.", "Our list of phases has no other structure of this formula, so none was compared.", "r²SCAN can give a metal moments that are too large, or that the real one lacks, and can choose the wrong order."], "caution": "Some of these results are doubtful; see the notes after them.", "values": {"formation_energy_eV_per_atom": -0.148, "energy_above_hull_meV_per_atom": 97, "cohesive_energy_eV_per_atom": 3.88, "band_gap_eV": 0.0, "states_at_fermi_level_per_eV_per_atom": 0.71, "unenhanced_sommerfeld_coefficient_mJ_per_K2_per_mol_of_atoms": 1.66, "density_g_per_cm3": 6.55, "volume_Å3_per_atom": 19.22, "magnetic_order": "antiferromagnetic", "kind_of_order_is_decided_in_this_method": false, "net_moment_μB_per_formula_unit": 0.0, "dimensions_of_bonding": 3, "is_polar": false, "nearest_neighbours_Å": {"Ti–Ti": 2.86, "Ti–In": 2.89}, "neighbours": {"Ti1": "6 In (4 at 2.94 and 2 at 3.10 Å) and 6 Ti (4 at 2.95 and 2 at 3.18 Å) [cuboctahedron]", "Ti2": "7 In at 2.89 to 3.23 Å and 5 Ti at 2.89 to 3.18 Å [cuboctahedron]", "Ti3 and Ti4": "7 Ti at 2.86 to 3.17 Å and 5 In at 2.89 to 3.13 Å [cuboctahedron]", "In1": "10 Ti (4 at 2.89, 4 at 2.98 and 2 at 3.13 Å) and 2 In at 3.03 Å [cuboctahedron]", "In2": "8 Ti at 2.89 to 3.10 Å and 4 In (1 at 3.03, 2 at 3.11 and 1 at 3.23 Å) [cuboctahedron]", "In3": "7 Ti at 2.94 to 3.23 Å and 5 In (2 at 3.10, 2 at 3.11 and 1 at 3.23 Å) [cuboctahedron]"}, "lowest_mixture_of_other_formulas": [{"formula": "TiIn", "space_group": "P4/mmm", "share_of_atoms": 0.5, "formation_energy_eV_per_atom": -0.263, "structure_is_from": "the Materials Project"}, {"formula": "Ti2In", "space_group": "I4/mmm", "share_of_atoms": 0.5, "formation_energy_eV_per_atom": -0.227, "structure_is_from": "OQMD"}], "energy_above_that_mixture_meV_per_atom": 97}, "structure": {"cell": {"a": 13.224, "b": 4.041, "c": 9.744, "beta": 117.65}, "sites": [["Ti", "2a", 0, 0, 0], ["Ti", "4i", 0.0807, 0, 0.7389], ["Ti", "4i", 0.1592, 0, 0.4829], ["Ti", "4i", 0.4147, 0, 0.7509], ["In", "2d", 0, 0.5, 0.5], ["In", "4i", 0.2494, 0, 0.264], ["In", "4i", 0.3417, 0, 0.0093]], "relaxed_in": "r²SCAN", "before_relaxation": {"source": "a calculated one from the Alexandria database", "space_group": "C2/m", "cell": {"a": 13.112, "b": 3.998, "c": 9.882, "beta": 117.14}, "sites": [["Ti", "2a", 0, 0, 0], ["Ti", "4i", 0.0762, 0, 0.7391], ["Ti", "4i", 0.1623, 0, 0.4863], ["Ti", "4i", 0.4171, 0, 0.7528], ["In", "2d", 0, 0.5, 0.5], ["In", "4i", 0.2504, 0, 0.265], ["In", "4i", 0.343, 0, 0.0121]]}}, "notes_on_the_results": {"notes": ["The magnetic order is undecided, since the lowest states are too close to rank with confidence."]}, "run_times": {"relaxation_and_ground_state": ["The learned potential PET-MAD, first guess at the structure, which DFT may not use (12 atoms): 10 s on 4 vCPUs (AMD EPYC).", "r²SCAN single point (12 atoms, 48 k-points, spin-polarised): 55 s on 4 vCPUs (AMD EPYC).", "r²SCAN relaxation, 4 runs (spin-polarised): from 30 s (12 atoms, 189 k-points, 7 steps) to 84 s (24 atoms, 96 k-points, 7 steps) on 16 vCPUs, summing to 3.8 min.", "r²SCAN single point, 61 runs: from 7 s (12 atoms, 240 k-points, light settings) to 2.0 min (24 atoms, 108 k-points, spin-polarised, light settings) on 16 vCPUs, summing to 34 min.", "r²SCAN single point with band energies (24 atoms, 288 k-points, bands at 152 k-points, spin-polarised): 95 s on 16 vCPUs (AMD EPYC).", "Together these used 10 vCPU-hours."]}}